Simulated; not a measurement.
{"formula": "NiCuAs", "space_group": "P4/nmm", "property": "orbital make-up of the electronic states", "method": {"name": "r²SCAN, with Löwdin's projections of the states", "program": "our DFT code", "known_error": "In our tests on 61 crystals, our DFT code and VASP agreed within 0.05 eV on a centre and 1 point on a share nine times in ten, but another choice of orbitals often changes a share by 10 to 60% of itself, and typically moves a centre by 0.1 eV, or by 0.3 for an early metal's d and 0.7 for a metal's p."}, "notes": ["Our DFT code projects the states on free atoms' orbitals, made orthogonal by Löwdin's method, and our own script averages over energy, so counts and shares are approximate.", "A shell's centre is the mean energy of the middle 80% of its filled states, over all its element's atoms, and its marks are the means around their 10% and 90% points. Its count includes its share of the bonds, so a formally empty shell has one too.", "Energies are from the Fermi level, and states are counted down to −12 eV, or −17 for As 4s and As 4p. A shell may have gaps between its marks, so its centre is a mean and needn't be a level. Weight in a distant band can pull a mark far out, and the centre too.", "Densities of states are of both spins, and are converged to about 5%, except beside narrow peaks and in dips. Those at the Fermi level are averaged over about 0.1 eV, so beside a steep edge they take in its tail.", "The rest of the states lies in shells that aren't named, such as most elements' outer s, or in no orbital, as between the atoms. Most metals' empty p shells aren't projected on, so their neighbours' counts and shares take in part of that weight."], "values": {"filled_shells": {"Ni 3d": {"electrons_per_atom": 8.9, "centre_eV": -2.19, "lower_mark_eV": -4.3, "upper_mark_eV": -0.7}, "Cu 3d": {"electrons_per_atom": 9.7, "centre_eV": -3.03, "lower_mark_eV": -4.5, "upper_mark_eV": -1.8}, "As 4s": {"electrons_per_atom": 1.7, "centre_eV": -11.92, "lower_mark_eV": -13.2, "upper_mark_eV": -5.2}, "As 4p": {"electrons_per_atom": 3.9, "centre_eV": -4.56, "lower_mark_eV": -6.9, "upper_mark_eV": -1.0}}, "states_at_the_fermi_level_per_eV_per_atom": 0.62, "mean_states_per_eV_per_atom_in_ranges_from_the_fermi_level": {"−1.5 to 0 eV": 0.9, "−0.3 to 0 eV": 0.81, "0 to 0.3 eV": 0.51, "0 to 1.5 eV": 0.35}, "shares_at_the_fermi_level_percent": {"Ni 3d": 49, "As 4p": 30, "Cu 3d": 10, "As 4s": 3, "the rest": 8}, "states_at_the_fermi_level_per_eV_per_atom_of_its_element": {"Ni 3d": 0.9, "Cu 3d": 0.19, "As 4s": 0.054, "As 4p": 0.55}}, "structure": {"origin_choice": 2, "cell": {"a": 3.738, "c": 5.693}, "sites": [["Ni", "2a", 0.75, 0.25, 0], ["Cu", "2c", 0.25, 0.25, 0.3093], ["As", "2c", 0.25, 0.25, 0.7332]], "relaxed_in": "r²SCAN", "starting_structure": "a calculated one from the Alexandria database"}, "ground_state": {"method": "r²SCAN", "program": "our DFT code", "energy_above_hull_meV_per_atom": 67, "magnetic_order": "none"}, "notes_on_the_results": {"notes": ["Within 1.5 eV of the Fermi level the density of states, per eV and atom and averaged over about 0.1 eV, is highest (2.47) at −1.45 eV. It stays above half of that from −2.73 to −1.23 eV, which reaches beyond those 1.5 eV. Within 1.5 eV of the Fermi level it is lowest (0.22) at +1.40 eV."]}, "run_times": {"this_property": ["Our DFT code, r²SCAN single point with density of states (6 atoms, 600 k-points, 3,888-point k-mesh for the density of states): 41 s on 4 vCPUs (AMD EPYC)."]}}